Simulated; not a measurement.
{"formula": "HfGa3Al2", "space_group": "Cmmm", "property": "relaxed structure and formation energy", "method": {"name": "r²SCAN", "program": "dft", "known_error": "On alloys and other crystals with few anions or none in our tests, it missed measured formation enthalpies by 0.05 eV per atom and volumes by 1.5% on average. Its competing phases and elements may have used any of our builds. Put on one zero, their energies agreed within 0.13 meV per atom in nine of ten, but about one magnetic run in fifty ended in another state."}, "notes": ["A learned potential took the relaxation's first steps, and DFT finished it. No distortion of lower symmetry was looked for, except any that an order of spins or orbitals brings, so the crystal may be unstable against one.", "The values with spin–orbit coupling rest on a further run, with no atom moved. All the others leave it out.", "The hull is built from a list of measured and predicted phases of these elements, in the same method. Most of those were relaxed by a learned potential and then loosely by DFT, which in a few left the potential's cell as it was.", "In our tests the cohesive energies of 22 transition metals missed by 0.4 eV per atom on average, and a compound carries its elements' errors in proportion.", "The states at the Fermi level are averaged over about 0.1 eV.", "A label such as Ga1 counts that element's sites, in the structure's order.", "The formation energy is relative to hcp Hf, α-Ga and fcc Al.", "Our list of phases has no other structure of this formula, so none was compared."], "structure": {"cell": {"a": 3.981, "b": 13, "c": 3.877}, "sites": [["Hf", "2a", 0, 0, 0], ["Ga", "2c", 0.5, 0, 0.5], ["Ga", "4j", 0, 0.1712, 0.5], ["Al", "4i", 0, 0.3339, 0]], "relaxed_in": "r²SCAN", "before_relaxation": {"source": "a calculated one from the Alexandria database", "space_group": "Cmmm", "cell": {"a": 4.136, "b": 12.723, "c": 3.937}, "sites": [["Hf", "2a", 0, 0, 0], ["Ga", "2c", 0.5, 0, 0.5], ["Ga", "4j", 0, 0.1714, 0.5], ["Al", "4i", 0, 0.3334, 0]]}}, "values": {"formation_energy_eV_per_atom": -0.176, "energy_above_hull_meV_per_atom": 125, "cohesive_energy_eV_per_atom": 3.85, "band_gap_eV": 0.0, "states_at_fermi_level_per_eV_per_atom": 0.4, "unenhanced_sommerfeld_coefficient_mJ_per_K2_per_mol_of_atoms": 0.95, "density_g_per_cm3": 7.31, "volume_Å3_per_atom": 16.72, "magnetic_order": "none", "formation_energy_with_spin_orbit_eV_per_atom": -0.175, "band_gap_with_spin_orbit_eV": 0.0, "states_at_fermi_level_with_spin_orbit_per_eV_per_atom": 0.4, "dimensions_of_bonding": 3, "is_polar": false, "nearest_neighbours_Å": {"Ga–Al": 2.78, "Hf–Ga": 2.78}, "neighbours": {"Hf": "8 Ga (4 at 2.78 and 4 at 2.95 Å) and 4 Al at 2.94 Å [cuboctahedron]", "Ga1": "4 Hf at 2.78 Å, 4 Al at 2.90 Å and 4 Ga at 2.99 Å [cuboctahedron]", "Ga2": "6 Al (4 at 2.78 and 2 at 2.87 Å), 4 Ga (2 at 2.86 and 2 at 2.99 Å) and 2 Hf at 2.95 Å [cuboctahedron]", "Al": "8 Ga (4 at 2.78, 2 at 2.87 and 2 at 2.90 Å), 2 Hf at 2.94 Å and 2 Al at 2.95 Å [cuboctahedron]"}, "shortest_distances_of_other_pairs_Å": {"Hf–Hf": 3.88}, "lowest_mixture_of_other_formulas": [{"formula": "HfGaAl2", "space_group": "I4/mmm", "share_of_atoms": 0.667, "formation_energy_eV_per_atom": -0.451, "structure_is_from": "Alexandria"}, {"formula": "Ga", "share_of_atoms": 0.333}], "energy_above_that_mixture_meV_per_atom": 125}, "notes_on_the_results": {"notes": ["No lower state came from starting with parallel or opposed spins."]}, "run_times": {"relaxation_and_ground_state": ["The learned potential PET-MAD, first guess at the structure, which DFT may not use (6 atoms): 13 s on 4 vCPUs (AMD EPYC).", "r²SCAN single point, 9 runs: from 6 s (6 atoms, 336 k-points, spin-polarised, light settings) to 18 s (12 atoms, 162 k-points, spin-polarised, light settings) on 4 vCPUs, summing to 99 s.", "r²SCAN single point, 2 runs (12 atoms, spin-polarised, light settings): 5 s (192 k-points) and 7 s (168 k-points) on 16 vCPUs (AMD EPYC).", "r²SCAN relaxation (6 atoms, 400 k-points, 5 steps): 20 s on 4 vCPUs (Intel Xeon).", "r²SCAN relaxation (6 atoms, 972 k-points, 5 steps): 11 s on 16 vCPUs (AMD EPYC).", "r²SCAN single point with band energies (6 atoms, 400 k-points, bands at 352 k-points): 8 s on 16 vCPUs (AMD EPYC).", "r²SCAN single point with density of states (6 atoms, 192 k-points, 1,536-point k-mesh for the density of states): 8 s on 4 vCPUs (AMD EPYC).", "r²SCAN+SOC single point with density of states (6 atoms, 192 k-points, 1,536-point k-mesh for the density of states): 21 s on 16 vCPUs (Intel Xeon).", "Together these used 23 vCPU-minutes."]}}